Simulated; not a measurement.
{"formula": "Rb3CaCe2Se6", "space_group": "C2/m", "property": "Bader charges", "method": {"name": "r²SCAN+rVV10, with Bader's analysis of the density", "program": "our DFT code", "known_error": "In our tests on over 100 crystals, our DFT code's and VASP's mean charges of an element differed by 0.01 e in the median, and by about 0.3 e at most, in perchlorates, where our DFT code's match a calculation with all the electrons."}, "notes": ["A Bader charge is not an oxidation state: in a salt it's usually smaller, and in an alloy it also counts how the atoms share the space.", "Our own script averages the atoms' charges, and gives any maximum of the density on a bond between two like atoms of a non-metal or metalloid to those atoms.", "Electrons between the atoms, as in an electride, count as an atom's unless the density has a maximum there.", "The remaining notes are on the crystal's structure and ground state.", "r²SCAN leaves the 4f electron of trivalent Ce at the Fermi level, which can make an insulator a metal. A partly filled 4f shell has several states in r²SCAN, and a calculation can end in one that is up to 0.1 eV per atom above the lowest.", "r²SCAN+rVV10 can give a metal moments that are too large, or that the real one lacks, and can choose the wrong order."], "caution": "The crystal's structure or ground state is in some doubt; see the notes after the results.", "values": {"mean_charges_e": {"Rb": 0.79, "Ca": 1.51, "Ce": 1.87, "Se": -1.27}, "mean_basin_volumes_Å3": {"Rb": 28.7, "Ca": 14.3, "Ce": 20.4, "Se": 39.9}}, "structure": {"cell": {"a": 7.48, "b": 12.963, "c": 8.244, "beta": 107.63}, "sites": [["Rb", "2a", 0, 0, 0], ["Rb", "4g", 0, 0.3367, 0], ["Ca", "2d", 0, 0.5, 0.5], ["Ce", "4h", 0, 0.167, 0.5], ["Se", "4i", 0.2258, 0, 0.6987], ["Se", "8j", 0.2371, 0.3293, 0.7]], "relaxed_in": "r²SCAN+rVV10", "starting_structure": "a calculated one from the Alexandria database"}, "ground_state": {"method": "r²SCAN+rVV10", "program": "our DFT code", "energy_above_hull_meV_per_atom": 0, "magnetic_order": "antiferromagnetic", "kind_of_order_is_decided_in_this_method": false}, "notes_on_the_results": {"notes": ["The remaining notes are on the crystal's structure and ground state.", "The magnetic order is undecided, since the states that were compared may fill their orbitals differently.", "The ground state's Fermi level lies less than 0.1 eV above a gap of about 0.9 eV, with 2 electrons between them for every 24 atoms, and less than 0.1 eV below a gap of about 0.6 eV, with 2 holes between them for every 24 atoms."]}, "run_times": {"this_property": ["Our DFT code, r²SCAN+rVV10 single point with Bader charges (24 atoms, 120 k-points, spin-polarised): 4.3 min on 16 vCPUs (Intel Xeon)."]}}